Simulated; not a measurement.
{"formula": "YTiF6", "space_group": "Immm", "property": "infrared spectrum", "method": {"name": "r²SCAN+U (U = 1.4 eV on Ti), from the harmonic vibrations at Γ and the Born charges, with those charges from Berry phases, and with the electronic permittivity in HSE06", "program": "dft", "known_error": "In our tests of r²SCAN on 200 measured infrared and Raman lines of 41 crystals, half of the frequencies were within 1.6% and nine in ten within 7%, soft ones worst, but no intensity was compared with a measurement; none of those tests was on a magnet."}, "notes": ["In our tests HSE06's electronic permittivity was 5% below the measured one in MnO, and 7 to 25% below PBEsol+U's in four oxides.", "By symmetry, the optical modes are 3Ag + 2B1g + 2B2g + 2B3g, seen in Raman spectra alone; 3B1u + 4B2u + 4B3u, seen in infrared spectra alone; and Au, seen in neither.", "Only a few kinds of bond are examined in naming a mode's motion, so it may also stretch others.", "The lines are at their harmonic, transverse frequencies, and a negative one is imaginary. Stability away from Γ wasn't calculated. Intensities are areas, averaged over directions and for a mole of the formula as it's written. A relative one has the largest as 100, and is null where symmetry forbids the line. Brackets give the direction of the field that is absorbed. Only the main shares of the kinetic energy are given.", "The remaining notes are on the crystal's structure and ground state.", "In our tests on five chlorides and bromides, the gap in r²SCAN with a U was up to 1.5 eV too narrow. We have tested no fluoride, whose gap may be several eV too narrow.", "r²SCAN+U can choose the wrong magnetic order, or give one to a crystal that really has none.", "A U can give moments to a compound with one d electron that really has none, as it does the metal SrVO₃, and VO₂, whose ions really pair.", "With a U, an order of the d orbitals can distort a crystal far more than it really does."], "caution": "Some of these results are doubtful; see the notes after them.", "structure": {"cell": {"a": 5.789, "b": 5.934, "c": 8.32}, "sites": [["Y", "2a", 0, 0, 0], ["Ti", "2c", 0.5, 0.5, 0], ["F", "4i", 0, 0, 0.2598], ["F", "8n", 0.2657, 0.26, 0]], "relaxed_in": "r²SCAN+U (U = 1.4 eV on Ti)", "starting_structure": "a calculated one from the Alexandria database"}, "values": {"infrared_active_lines": 11, "strongest_line_cm-1": 490, "its_intensity_km_per_mol": 941, "total_intensity_km_per_mol": 3456, "highest_polar_longitudinal_frequency_cm-1": 655, "lines": [{"frequency_cm-1": -13, "symmetry": "B2g", "relative_intensity": null, "raman_active": true, "kinetic_energy": "F 100%"}, {"frequency_cm-1": -11, "symmetry": "B1g", "relative_intensity": null, "raman_active": true, "kinetic_energy": "F 100%"}, {"frequency_cm-1": -7, "symmetry": "B3g", "relative_intensity": null, "raman_active": true, "kinetic_energy": "F 100%"}, {"frequency_cm-1": 124, "symmetry": "B3u (∥ a)", "relative_intensity": 6, "raman_active": false, "kinetic_energy": "F 95%"}, {"frequency_cm-1": 128, "symmetry": "B1g", "relative_intensity": null, "raman_active": true, "kinetic_energy": "F 100%", "motion": "stretches Ti–F"}, {"frequency_cm-1": 128, "symmetry": "B2u (∥ b)", "relative_intensity": 2, "raman_active": false, "kinetic_energy": "F 98%"}, {"frequency_cm-1": 145, "symmetry": "Au", "relative_intensity": null, "raman_active": false, "kinetic_energy": "F 100%"}, {"frequency_cm-1": 181, "symmetry": "B2u (∥ b)", "relative_intensity": 23, "raman_active": false, "kinetic_energy": "F 66%, Y 33%"}, {"frequency_cm-1": 183, "symmetry": "B3u (∥ a)", "relative_intensity": 20, "raman_active": false, "kinetic_energy": "F 69%, Y 30%"}, {"frequency_cm-1": 190, "symmetry": "B1u (∥ c)", "relative_intensity": 20, "raman_active": false, "kinetic_energy": "F 64%, Y 35%"}, {"frequency_cm-1": 199, "symmetry": "B2g", "relative_intensity": null, "raman_active": true, "kinetic_energy": "F 100%"}, {"frequency_cm-1": 223, "symmetry": "B3g", "relative_intensity": null, "raman_active": true, "kinetic_energy": "F 100%"}, {"frequency_cm-1": 237, "symmetry": "Ag", "relative_intensity": null, "raman_active": true, "kinetic_energy": "F 100%"}, {"frequency_cm-1": 325, "symmetry": "B3u (∥ a)", "relative_intensity": 0, "raman_active": false, "kinetic_energy": "Ti 52%, Y 31%, F 17%"}, {"frequency_cm-1": 335, "symmetry": "B2u (∥ b)", "relative_intensity": 0, "raman_active": false, "kinetic_energy": "Ti 49%, Y 30%, F 21%"}, {"frequency_cm-1": 338, "symmetry": "B1u (∥ c)", "relative_intensity": 0, "raman_active": false, "kinetic_energy": "Ti 56%, Y 28%, F 16%"}, {"frequency_cm-1": 467, "symmetry": "B3u (∥ a)", "relative_intensity": 98, "raman_active": false, "kinetic_energy": "F 74%, Ti 25%", "motion": "stretches Ti–F"}, {"frequency_cm-1": 475, "symmetry": "B1u (∥ c)", "relative_intensity": 97, "raman_active": false, "kinetic_energy": "F 74%, Ti 24%", "motion": "stretches Ti–F"}, {"frequency_cm-1": 479, "symmetry": "Ag", "relative_intensity": null, "raman_active": true, "kinetic_energy": "F 100%", "motion": "stretches Ti–F"}, {"frequency_cm-1": 490, "symmetry": "B2u (∥ b)", "relative_intensity": 100, "raman_active": false, "kinetic_energy": "F 70%, Ti 30%", "motion": "stretches Ti–F"}, {"frequency_cm-1": 628, "symmetry": "Ag", "relative_intensity": null, "raman_active": true, "kinetic_energy": "F 100%", "motion": "stretches Ti–F"}]}, "ground_state": {"method": "r²SCAN+U", "program": "dft", "energy_above_hull_meV_per_atom": 56, "magnetic_order": "ferromagnetic", "kind_of_order_is_decided_in_this_method": false}, "notes_on_the_results": {"notes": ["The second strongest line, at 467 cm⁻¹, is 98% as strong as the strongest, so a small error could make them change places.", "The Born charges, as means over directions and each element's atoms, are 3.88 for Y, 3.63 for Ti and −1.25 for F. A line's dipole needn't follow from the mean Born charges, since their principal values run from −2.51 to −0.60 for F.", "The lowest vibration at Γ, at 13i cm⁻¹, is too near zero to tell whether the crystal would distort.", "The remaining notes are on the crystal's structure and ground state.", "The crystal's relaxation began in space group Fm-3m with 8 atoms in the primitive cell, and didn't keep that symmetry.", "The magnetic order is undecided, since the lowest states are too close to rank with confidence.", "The gap depends on the order: in r²SCAN+U and on the same k-points, another state, with opposed spins and no net moment, has a gap that is 0.07 eV wider."]}, "run_times": {"this_property": ["r²SCAN+U finite-difference Γ-point phonons with their ground state (8 atoms, 5×5×5 k-mesh, spin-polarised): 92 s on 16 vCPUs (Intel Xeon).", "r²SCAN+U single point with Berry-phase polarisation, 12 runs (8 atoms, 5×5×5 k-mesh, spin-polarised): 12 s to 1.7 min each on 4 vCPUs (Intel Xeon), summing to 8.2 min.", "HSE06 single point (8 atoms, 3×3×3 k-mesh, spin-polarised): 34 s on 16 vCPUs (Intel Xeon).", "HSE06 DFPT permittivity and Born charges with their ground state (8 atoms, 3×3×3 k-mesh, further k-points of its own for the field's response, spin-polarised): 3.9 min on 16 vCPUs (Intel Xeon).", "Together these used 2.1 vCPU-hours."]}}